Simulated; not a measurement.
{"formula": "C14H14N2O5", "space_group": "P-1", "property": "relaxed structure and formation energy", "method": {"name": "r²SCAN+rVV10", "program": "dft", "known_error": "On molecular and organic crystals with hydrogen in our tests, none with a Hubbard U, it put 14 formation energies 0.1 eV per atom below their measured enthalpies, and made volumes 5% too small, on average. Its competing phases and elements may have used any of our builds. Put on one zero, their energies agreed within 0.13 meV per atom in nine of ten, but about one magnetic run in fifty ended in another state."}, "notes": ["The hull is built from a list of measured and predicted phases of these elements, in the same method. Most of those were relaxed by a learned potential and then loosely by DFT, which in a few left the potential's cell as it was.", "The formation energy leaves out zero-point energy, which matters with so much hydrogen, and in our tests those of compounds rich in N–H bonds lay 0.06 to 0.19 eV per atom below their measured enthalpies.", "The cohesive energy is relative to free atoms, and not to free molecules.", "An organic compound can lie far above the hull and still keep, since its bonds change only over high barriers.", "The groups are judged by their atoms' distances, and leave out bonds to metals.", "A label such as C1 counts that element's sites, in the structure's order.", "The formation energy is relative to graphite, H₂ molecules, O₂ molecules and N₂ molecules.", "Our list of phases has no other structure of this formula, so none was compared.", "In a crystal of molecules, the gap in r²SCAN+rVV10 was typically 35 to 45% narrower than by G₀W₀ in our tests."], "values": {"formation_energy_eV_per_atom": -0.329, "energy_above_hull_meV_per_atom": 197, "cohesive_energy_eV_per_atom": 5.03, "band_gap_eV": 2.54, "gap_is_direct": false, "least_direct_gap_eV": 2.59, "density_g_per_cm3": 1.54, "volume_Å3_per_atom": 8.95, "magnetic_order": "none", "covalent_groups_of_non_metals_per_formula_unit": {"C8H8O4": 1, "C6H6N2O": 1}, "dimensions_of_bonding": 0, "is_polar": false, "nearest_neighbours_Å": {"H–O": 1.01, "H–N": 1.02, "C–H": 1.08, "C–O": 1.24, "C–N": 1.33, "C–C": 1.38}, "neighbours": {"C1 and C2": "1 O at 1.34 to 1.36 Å and 2 C at 1.38 to 1.41 Å", "C3 and C13": "3 C at 1.39 to 1.49 Å", "C4": "1 O at 1.24 Å, 1 N at 1.34 Å and 1 C at 1.49 Å", "C5, C7, C8, C9 and C14": "1 H at 1.08 to 1.09 Å and 2 C at 1.38 to 1.40 Å (C–C–C 119 to 120°)", "C6 and C11": "1 H at 1.08 to 1.09 Å, 1 N at 1.33 to 1.34 Å and 1 C at 1.39 Å (N–C–C 122 to 123°)", "C10": "3 H at 1.09 Å and 1 O at 1.43 Å", "C12": "2 O at 1.24 and 1.31 Å (123° apart) and 1 C at 1.46 Å", "H1": "1 O at 1.02 Å, facing 1 O at 1.55 Å (O–H···O 173°)", "H2, H4, H5, H6, H7, H8, H10, H12, H13 and H14": "1 C at 1.08 to 1.09 Å", "H3 and H11": "1 N at 1.02 Å, facing 1 O at 1.81 to 1.95 Å (N–H···O 163 to 164°)", "H9": "1 O at 1.01 Å, facing 1 N at 1.70 Å (O–H···N 149°)", "O1 and O2": "1 H at 1.01 to 1.02 Å and 1 C at 1.31 to 1.34 Å", "O3": "2 C at 1.36 and 1.43 Å (117° apart)", "O4 and O5": "1 C at 1.24 Å", "N1": "2 H at 1.02 Å (118° apart) and 1 C at 1.34 Å", "N2": "2 C at 1.33 and 1.34 Å (118° apart)"}, "lowest_mixture_of_other_formulas": [{"formula": "C", "share_of_atoms": 0.386}, {"formula": "(NH4)2CO3·H2O", "space_group": "Pnma", "share_of_atoms": 0.243, "formation_energy_eV_per_atom": -0.855, "structure_is_from": "OQMD"}, {"formula": "NH3·H2O", "space_group": "Pbca", "share_of_atoms": 0.2, "formation_energy_eV_per_atom": -0.675}, {"formula": "H2O", "space_group": "R-3", "share_of_atoms": 0.171, "formation_energy_eV_per_atom": -1.067, "structure_is_from": "the Materials Project"}], "energy_above_that_mixture_meV_per_atom": 197}, "structure": {"cell": {"a": 4.748, "b": 7.853, "c": 17.495, "alpha": 80.12, "beta": 86.32, "gamma": 77.35}, "sites": [["C", "2i", 0.0012, 0.2283, 0.1738], ["C", "2i", 0.0097, 0.102, 0.2422], ["C", "2i", 0.0242, 0.3231, 0.4366], ["C", "2i", 0.0416, 0.7778, 0.4866], ["C", "2i", 0.0993, 0.4325, 0.6659], ["C", "2i", 0.1493, 0.4978, 0.2939], ["C", "2i", 0.1658, 0.5223, 0.5941], ["C", "2i", 0.2186, 0.2044, 0.1176], ["C", "2i", 0.2332, 0.9527, 0.2517], ["C", "2i", 0.2565, 0.5072, 0.8994], ["C", "2i", 0.2691, 0.2641, 0.3923], ["C", "2i", 0.3212, 0.9672, 0.93], ["C", "2i", 0.4437, 0.054, 0.1281], ["C", "2i", 0.4474, 0.9282, 0.1949], ["H", "2i", 0.0436, 0.8838, 0.0453], ["H", "2i", 0.0722, 0.4429, 0.9092], ["H", "2i", 0.1488, 0.0499, 0.6051], ["H", "2i", 0.2069, 0.5636, 0.2371], ["H", "2i", 0.2191, 0.2995, 0.065], ["H", "2i", 0.2381, 0.309, 0.6903], ["H", "2i", 0.237, 0.8589, 0.3052], ["H", "2i", 0.2787, 0.5715, 0.9488], ["H", "2i", 0.3559, 0.772, 0.7104], ["H", "2i", 0.3601, 0.4721, 0.5617], ["H", "2i", 0.3857, 0.1442, 0.5398], ["H", "2i", 0.3777, 0.1871, 0.7984], ["H", "2i", 0.4206, 0.1427, 0.4133], ["H", "2i", 0.4506, 0.4076, 0.8917], ["O", "2i", 0.121, 0.1123, 0.9144], ["O", "2i", 0.1896, 0.8778, 0.7008], ["O", "2i", 0.2275, 0.6325, 0.8295], ["O", "2i", 0.2941, 0.7663, 0.4615], ["O", "2i", 0.3101, 0.8553, 0.989], ["N", "2i", 0.1843, 0.1196, 0.5521], ["N", "2i", 0.3303, 0.3477, 0.3224]], "relaxed_in": "r²SCAN+rVV10", "before_relaxation": {"source": "a measured one from the Crystallography Open Database", "space_group": "P-1", "cell": {"a": 4.872, "b": 8.006, "c": 18.018, "alpha": 78.85, "beta": 84.5, "gamma": 75.62}, "sites": [["C", "2i", 0.0039, 0.2195, 0.1749], ["C", "2i", 0.0172, 0.093, 0.2416], ["C", "2i", 0.0193, 0.3177, 0.437], ["C", "2i", 0.0436, 0.7781, 0.4859], ["C", "2i", 0.1065, 0.4475, 0.666], ["C", "2i", 0.1412, 0.4835, 0.2955], ["C", "2i", 0.1714, 0.5321, 0.5946], ["C", "2i", 0.2192, 0.1982, 0.119], ["C", "2i", 0.2409, 0.9479, 0.2505], ["C", "2i", 0.2604, 0.5129, 0.8946], ["C", "2i", 0.2645, 0.2586, 0.394], ["C", "2i", 0.3189, 0.9709, 0.9293], ["C", "2i", 0.446, 0.0505, 0.1288], ["C", "2i", 0.4551, 0.9254, 0.1942], ["H", "2i", 0.0096, 0.8925, 0.0492], ["H", "2i", 0.0986, 0.458, 0.902], ["H", "2i", 0.1581, 0.0625, 0.6003], ["H", "2i", 0.182, 0.5425, 0.2462], ["H", "2i", 0.2129, 0.2836, 0.0742], ["H", "2i", 0.2317, 0.3427, 0.6885], ["H", "2i", 0.2487, 0.8627, 0.2955], ["H", "2i", 0.2674, 0.568, 0.9382], ["H", "2i", 0.3323, 0.7937, 0.7109], ["H", "2i", 0.3432, 0.4881, 0.5676], ["H", "2i", 0.3479, 0.1504, 0.5399], ["H", "2i", 0.3921, 0.1755, 0.7995], ["H", "2i", 0.396, 0.1556, 0.4155], ["H", "2i", 0.4364, 0.4235, 0.8897], ["O", "2i", 0.1206, 0.1117, 0.9169], ["O", "2i", 0.1847, 0.8893, 0.7016], ["O", "2i", 0.2293, 0.6428, 0.8273], ["O", "2i", 0.2913, 0.7731, 0.4616], ["O", "2i", 0.3171, 0.854, 0.9872], ["N", "2i", 0.179, 0.1305, 0.5536], ["N", "2i", 0.3265, 0.3377, 0.3243]]}}, "measured": ["Measured at 173 K: a = 4.872 Å, b = 8.006 Å, c = 18.018 Å, α = 78.85°, β = 84.50° and γ = 75.62° (CrystEngComm, 2015; COD 7218775). The relaxed volume is 6.0% smaller. In the measured cell, the relaxed fractional coordinates put every atom but H within 0.14 Å of its measured place, and every H within 0.26 Å. A measured place of H is often rough, above all where it was found with X-rays, which hardly see H and put it too near the atom that it is bonded to."], "notes_on_the_results": {"notes": ["DFT reaches this structure both by itself and after a learned potential has taken the relaxation's first steps. No distortion of lower symmetry was looked for, except any that an order of spins or orbitals brings, so the crystal may be unstable against one.", "Its volume ends 6% smaller than in the measured structure from which it began. The calculation leaves out thermal and zero-point expansion.", "The strongest bonds, judged by their lengths, form separate C₈H₈O₄ and C₆H₆ON₂ groups, and the shortest contact between those is H–O at 1.55 Å. That joins two of one kind of part, and not parts of different kinds. Between atoms other than H it is O–O at 2.57 Å.", "No moments survive from a start with parallel spins.", "The band gap is indirect, from the zone-boundary point k = (0.5, 0.5, 0.5) to the zone-boundary point k = (0.5, 0, 0.5). The least direct gap lies at a point near k = (0.48, 0.06, −0.1). Here k is in the reciprocal axes of the conventional cell."]}, "run_times": {"relaxation_and_ground_state": ["The learned potential PET-MAD, first guess at the structure, which DFT may not use (70 atoms): 84 s on 4 vCPUs (AMD EPYC).", "r²SCAN+rVV10 single point, 2 runs (70 atoms, 18 k-points, spin-polarised): 23 to 39 s each on 16 vCPUs (Intel Xeon).", "r²SCAN+rVV10 relaxation, 4 runs (70 atoms): from 10 s (18 k-points, 2 steps) to 62 s (12 k-points, 14 steps) on 16 vCPUs, summing to 2.5 min.", "r²SCAN+rVV10 single point with band energies, 3 runs (70 atoms, 18 k-points): from 17 s (bands at 15 k-points) to 49 s (bands at 66 k-points) on 16 vCPUs (Intel Xeon), summing to 95 s.", "Together these used 87 vCPU-minutes."]}}